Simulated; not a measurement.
{"formula": "Cu6TaNbSe8", "space_group": "F-43m", "property": "Bader charges", "method": {"name": "r²SCAN, with Bader's analysis of the density", "program": "our DFT code", "known_error": "In our tests on over 100 crystals, our DFT code's and VASP's mean charges of an element differed by 0.01 e in the median, and by about 0.3 e at most, in perchlorates, where our DFT code's match a calculation with all the electrons."}, "notes": ["A Bader charge is not an oxidation state: in a salt it's usually smaller, and in an alloy it also counts how the atoms share the space.", "Our own script averages the atoms' charges, and gives any maximum of the density on a bond between two like atoms of a non-metal or metalloid to those atoms.", "The values leave out spin–orbit coupling.", "The remaining notes are on the crystal's structure and ground state.", "r²SCAN puts Cu's and Ag's filled d levels too high, so such a compound's gap is typically 0.6 to 1.1 eV too narrow, and can close."], "values": {"mean_charges_e": {"Cu": 0.35, "Ta": 1.67, "Nb": 1.55, "Se": -0.67}, "mean_basin_volumes_Å3": {"Cu": 15.0, "Ta": 14.3, "Nb": 14.0, "Se": 30.7}}, "structure": {"cell": {"a": 11.33}, "sites": [["Cu", "24f", 0.2503, 0, 0], ["Ta", "4a", 0, 0, 0], ["Nb", "4b", 0.5, 0.5, 0.5], ["Se", "16e", 0.1245, 0.1245, 0.1245], ["Se", "16e", 0.6247, 0.6247, 0.6247]], "relaxed_in": "r²SCAN", "starting_structure": "a calculated one from the Materials Project"}, "ground_state": {"method": "r²SCAN", "program": "our DFT code", "energy_above_hull_meV_per_atom": 0, "magnetic_order": "none"}, "run_times": {"this_property": ["Our DFT code, r²SCAN single point with Bader charges (16 atoms, 5×5×5 k-mesh): 35 s on 4 vCPUs (AMD EPYC)."]}}